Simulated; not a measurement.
{"material": "amorphous SiO₂/largely crystalline HfO₂ with an oxide layer of 50% Hg and 50% Sc", "family": "dipole layers between amorphous silica and largely crystalline hafnia", "design": {"dopant": "Sc", "codopant": "Hg", "share": 50}, "added_cations_1e14_per_cm2": {"Hg": 3.63, "Sc": 3.63}, "method": "Learned potentials made this structure. NEP89 quenched the two films, and PET-MAD relaxed them, and then, with every mass set to 25 u, melted the middle of the stack at 5000 K, held it at 3200 K for 4.5 ps, cooled it to 1400 K in 9 ps and then to 100 K, and relaxed it. r²SCAN at 500 eV (PAW, Γ point, dipole correction) then relaxed it for up to 12 steps, towards 0.12 eV/Å. Atoms tagged 0 stayed where the potentials put them, and those tagged 2 moved as one body. The undoped stacks' and crystalline oxides' values were calculated beforehand in the DFT code, with the same PAW files. A threshold shift is the vacuum step of a blank, which is the same stack with a layer of HfO₂, less this stack's.", "check_against_measurements": "This method missed its check: for six elements, differences between mean shifts were 0.32 V off, where 0.25 was allowed and predicting no change gives 0.44. That supports a large change's direction, and not its size. The other quantities are unchecked. No measured shift was compared for Hg. Measured with Sc alone, in other stacks: −0.05 V for a whole film of its oxide, with fixed charge taken out (Adachi et al., ECS Transactions 11(4), 157, 2007).", "limits": "There is no silicon channel, gate metal or fixed charge, and the layer was put at the interface by hand. The potentials have no explicit long-range electrostatics. PET-MAD's energies favour large dipoles more than r²SCAN's do, so it probably exaggerates differences between layers. The slab's free faces can set its gap. The melt's height is fixed by an assumed volume for each oxide, which the added thickness mostly repeats.", "note": "This is one small glass. Its step scatters from glass to glass by 0.6 to 1.2 V, depending on the layer, so only the mean of many is a prediction. A state's shares are as the DFT code divides it among the atoms, and another division would give other shares.", "zero_of_the_shifts": "The blank only adds HfO₂ to HfO₂, which should shift nothing, yet its vacuum step lies 0.26 ± 0.05 V from that of the stack with no layer, for an unknown cause. So the zero of these shifts is unsure by about that much, and those from the blank were mostly more negative than the measured ones.", "left_out_of_the_mean_because": "the gap was under 0.2 eV", "r2SCAN": {"vacuum_step_hafnia_less_silica_eV": -1.007, "slab_gap_eV": 0.006, "highest_filled_state_shares": {"O": 0.86, "Si": 0.01, "Hf": 0.02, "Sc": 0.01, "Hg": 0.1}, "lowest_empty_state_shares": {"O": 0.95, "Si": 0.0, "Hf": 0.04, "Sc": 0.0, "Hg": 0.01}, "threshold_shift_V": -0.578, "largest_force_left_eV_per_angstrom": 0.118, "dopants": {"Hg": {"effective_coordination_number": 2.12, "oxygen_bond_angstrom": 2.164, "share_of_its_oxygens_on_Si": 0.78, "share_of_its_oxygens_on_Hf": 0.22}, "Sc": {"effective_coordination_number": 5.09, "oxygen_bond_angstrom": 2.071, "share_of_its_oxygens_on_Si": 0.18, "share_of_its_oxygens_on_Hf": 0.76}}, "Si_O_Si_bridges": 44, "oxygens_on_one_Si": 9, "O_O_bonds": 0}, "structure_from_the_learned_potentials": {"cell_angstrom": [10.5, 10.5, 29.0], "elements": "O O Si O O O O Si O O O Si O O O Si O Si Si O O O O O O O Si O Si Si O O O Si O O Si O Si O Si O O O O Si O O Si O Si O O O O Si O O Si O O Si Si O O Si Si O Si Si O O O Hf O Hf O Hf Hf Hf Hf Hf O O O O O Hf O O O O O O O Hf O Hf O Hf O Hf O O Hf O Hf O Hf O O O Hf O O O O Hf O O O O O Hf O Hf Hf O O O Hf O Hf O O O O Hf O Hf O O O O Sc Hg Sc O O O Sc O O O O O Hg O Sc O Hg Hg", "tags": "011101100111100111110100110110010101000001100110000011000111101100001101111222121222221211121211222122211122121111222122121211211211111122222121111111111111111111", "positions_angstrom": [[8.967, 6.445, 8.315], [3.55, 2.181, 14.5], [0.584, 2.314, 11.433], [4.848, 6.761, 9.913], [9.405, 0.626, 8.201], [7.934, 5.419, 12.377], [9.364, 5.078, 10.435], [9.169, 3.607, 6.446], [5.308, 5.463, 5.487], [5.88, 9.718, 17.976], [8.652, 8.128, 12.514], [7.653, 6.976, 11.913], [6.869, 9.582, 13.688], [7.286, 8.563, 8.079], [1.901, 3.538, 7.728], [2.752, 1.229, 13.436], [8.003, 0.59, 10.463], [1.961, 4.246, 9.16], [9.396, 0.149, 9.742], [2.366, 10.4, 14.308], [4.008, 9.13, 7.568], [3.579, 4.628, 9.299], [6.119, 5.39, 7.92], [0.86, 5.498, 8.988], [3.149, 9.778, 10.088], [6.009, 3.057, 16.234], [3.455, 10.267, 8.563], [9.852, 3.216, 12.046], [2.965, 8.905, 14.555], [6.698, 5.622, 6.368], [3.082, 10.198, 5.406], [0.039, 0.988, 10.594], [2.336, 0.606, 7.739], [7.221, 1.718, 11.327], [7.866, 4.524, 6.021], [1.435, 1.94, 12.755], [9.377, 0.523, 6.574], [7.292, 7.122, 6.012], [1.704, 3.716, 6.125], [3.676, 7.601, 5.272], [1.979, 0.696, 6.144], [7.812, 5.404, 15.417], [6.173, 7.343, 12.526], [3.804, 6.419, 7.452], [4.608, 0.813, 9.086], [1.19, 6.549, 13.522], [5.63, 1.623, 11.048], [8.884, 2.026, 6.122], [8.414, 7.812, 8.989], [9.402, 3.874, 8.031], [4.685, 5.792, 8.643], [0.396, 0.261, 5.997], [1.486, 3.24, 10.367], [6.38, 7.755, 16.434], [2.661, 4.949, 5.562], [9.754, 5.168, 8.936], [0.123, 4.007, 5.764], [7.523, 3.271, 10.87], [8.504, 9.187, 13.728], [4.495, 8.926, 13.888], [7.676, 7.229, 10.325], [7.172, 8.71, 6.445], [8.663, 4.207, 11.549], [3.594, 0.869, 12.088], [8.358, 9.813, 6.076], [4.127, 9.036, 5.951], [3.829, 6.07, 5.869], [2.122, 2.226, 5.568], [5.679, 8.876, 12.785], [4.442, 0.322, 10.756], [5.762, 9.239, 5.779], [9.442, 8.996, 9.555], [7.477, 0.536, 16.028], [7.12, 3.182, 18.157], [0.11, 9.381, 20.105], [3.84, 9.376, 22.193], [0.338, 5.495, 23.673], [2.087, 1.54, 23.297], [3.721, 8.936, 18.061], [7.335, 4.132, 22.203], [5.59, 5.708, 19.673], [2.088, 6.792, 23.301], [9.078, 5.543, 21.722], [7.34, 7.94, 23.728], [9.075, 0.292, 21.71], [0.337, 7.938, 23.724], [4.084, 9.781, 19.903], [0.337, 4.129, 22.198], [1.53, 4.815, 17.736], [8.634, 8.561, 15.237], [8.818, 6.969, 17.865], [5.59, 8.262, 21.912], [0.561, 7.265, 16.538], [2.086, 5.542, 21.718], [6.13, 4.959, 17.922], [0.52, 8.335, 18.332], [7.335, 2.687, 23.726], [7.337, 9.378, 22.193], [9.084, 3.016, 21.91], [9.045, 5.599, 19.479], [9.086, 8.262, 21.909], [0.336, 9.377, 22.195], [7.332, 0.245, 23.668], [2.504, 7.201, 18.445], [9.371, 0.251, 15.951], [2.329, 2.336, 17.355], [9.083, 1.542, 23.296], [5.586, 3.016, 21.912], [0.492, 2.972, 17.91], [5.589, 5.544, 21.72], [0.065, 1.687, 19.293], [10.067, 1.987, 16.423], [9.279, 0.299, 19.6], [9.503, 10.416, 13.912], [3.839, 0.242, 23.666], [2.089, 3.013, 21.907], [0.338, 2.686, 23.719], [9.213, 6.73, 15.784], [5.584, 0.293, 21.708], [3.838, 7.937, 23.724], [7.226, 4.177, 20.04], [2.088, 8.263, 21.909], [0.237, 6.773, 19.663], [5.589, 6.791, 23.306], [7.387, 6.731, 19.942], [4.069, 2.031, 16.629], [5.585, 1.538, 23.296], [8.994, 4.048, 18.035], [3.792, 4.74, 20.031], [0.329, 0.245, 23.666], [5.781, 0.426, 19.561], [4.278, 0.098, 16.409], [1.912, 5.553, 19.572], [1.964, 7.99, 13.691], [5.089, 7.396, 18.812], [0.332, 4.285, 20.04], [7.334, 5.496, 23.684], [9.086, 6.793, 23.305], [3.834, 2.685, 23.726], [3.838, 4.129, 22.2], [2.084, 0.29, 21.713], [4.132, 5.319, 15.865], [3.837, 5.495, 23.675], [7.619, 1.505, 19.171], [6.039, 5.801, 16.136], [4.692, 3.548, 11.7], [7.089, 8.09, 18.486], [1.449, 6.191, 11.952], [7.394, 9.583, 20.053], [5.18, 2.05, 18.466], [2.349, 6.214, 16.441], [7.602, 1.639, 12.875], [1.9, 5.508, 14.549], [9.483, 9.765, 17.754], [1.909, 9.662, 17.964], [3.242, 8.193, 15.986], [3.853, 4.628, 13.854], [5.397, 9.608, 11.396], [6.038, 9.64, 15.896], [10.165, 6.534, 14.005], [3.145, 6.77, 11.044], [6.829, 2.484, 14.5]]}, "structure_after_r2SCAN": {"cell_angstrom": [10.5, 10.5, 29.0], "elements": "O O Si O O O O Si O O O Si O O O Si O Si Si O O O O O O O Si O Si Si O O O Si O O Si O Si O Si O O O O Si O O Si O Si O O O O Si O O Si O O Si Si O O Si Si O Si Si O O O Hf O Hf O Hf Hf Hf Hf Hf O O O O O Hf O O O O O O O Hf O Hf O Hf O Hf O O Hf O Hf O Hf O O O Hf O O O O Hf O O O O O Hf O Hf Hf O O O Hf O Hf O O O O Hf O Hf O O O O Sc Hg Sc O O O Sc O O O O O Hg O Sc O Hg Hg", "tags": "011101100111100111110100110110010101000001100110000011000111101100001101111222121222221211121211222122211122121111222122121211211211111122222121111111111111111111", "positions_angstrom": [[8.967, 6.445, 8.315], [3.524, 2.109, 14.453], [0.579, 2.285, 11.397], [4.847, 6.799, 9.88], [9.405, 0.626, 8.201], [7.854, 5.315, 12.315], [9.369, 5.06, 10.437], [9.169, 3.607, 6.446], [5.308, 5.463, 5.487], [5.83, 9.548, 17.852], [8.642, 7.986, 12.483], [7.608, 6.876, 11.856], [6.865, 9.497, 13.612], [7.286, 8.563, 8.079], [1.901, 3.538, 7.728], [2.733, 1.162, 13.377], [8.002, 0.496, 10.439], [1.952, 4.246, 9.156], [9.408, 0.111, 9.722], [2.339, 10.325, 14.243], [4.008, 9.13, 7.568], [3.578, 4.626, 9.297], [6.119, 5.39, 7.92], [0.86, 5.498, 8.988], [3.156, 9.744, 10.073], [5.963, 2.958, 16.105], [3.455, 10.267, 8.563], [9.854, 3.182, 12.023], [2.95, 8.835, 14.471], [6.698, 5.622, 6.368], [3.082, 10.198, 5.406], [0.043, 0.959, 10.568], [2.336, 0.606, 7.739], [7.242, 1.652, 11.271], [7.866, 4.524, 6.021], [1.431, 1.896, 12.716], [9.377, 0.523, 6.574], [7.292, 7.122, 6.012], [1.704, 3.716, 6.125], [3.676, 7.601, 5.272], [1.979, 0.696, 6.144], [7.811, 5.25, 15.308], [6.139, 7.253, 12.492], [3.804, 6.419, 7.452], [4.608, 0.813, 9.086], [1.176, 6.495, 13.37], [5.648, 1.546, 11.073], [8.884, 2.026, 6.122], [8.414, 7.812, 8.989], [9.402, 3.874, 8.031], [4.685, 5.792, 8.643], [0.396, 0.261, 5.997], [1.487, 3.224, 10.354], [6.4, 7.598, 16.28], [2.661, 4.949, 5.562], [9.754, 5.168, 8.936], [0.123, 4.007, 5.764], [7.56, 3.184, 10.761], [8.493, 9.088, 13.643], [4.48, 8.85, 13.818], [7.636, 7.201, 10.291], [7.172, 8.71, 6.445], [8.65, 4.137, 11.497], [3.594, 0.803, 12.059], [8.358, 9.813, 6.076], [4.127, 9.036, 5.951], [3.829, 6.07, 5.869], [2.122, 2.226, 5.568], [5.666, 8.792, 12.715], [4.459, 0.278, 10.734], [5.762, 9.239, 5.779], [9.471, 8.962, 9.549], [7.467, 0.429, 15.971], [7.108, 3.012, 18.017], [0.134, 9.217, 19.948], [3.834, 9.179, 22.04], [0.333, 5.298, 23.52], [2.081, 1.342, 23.143], [3.715, 8.754, 17.957], [7.33, 3.935, 22.05], [5.582, 5.537, 19.531], [2.082, 6.595, 23.148], [9.072, 5.345, 21.568], [7.334, 7.743, 23.574], [9.07, 0.094, 21.557], [0.332, 7.741, 23.57], [4.041, 9.611, 19.769], [0.332, 3.932, 22.045], [1.527, 4.662, 17.567], [8.631, 8.446, 15.15], [8.842, 6.836, 17.745], [5.585, 8.065, 21.759], [0.544, 7.102, 16.392], [2.081, 5.344, 21.564], [6.148, 4.813, 17.779], [0.462, 8.133, 18.204], [7.33, 2.49, 23.572], [7.332, 9.181, 22.04], [9.078, 2.819, 21.756], [9.024, 5.427, 19.35], [9.081, 8.065, 21.756], [0.331, 9.18, 22.041], [7.326, 0.048, 23.514], [2.472, 7.046, 18.316], [9.36, 0.128, 15.866], [2.323, 2.195, 17.317], [9.078, 1.344, 23.142], [5.58, 2.818, 21.758], [0.454, 2.834, 17.842], [5.583, 5.347, 21.566], [0.032, 1.516, 19.207], [10.071, 1.848, 16.343], [9.234, 0.133, 19.46], [9.504, 10.304, 13.832], [3.833, 0.045, 23.513], [2.084, 2.815, 21.753], [0.332, 2.488, 23.565], [9.175, 6.604, 15.671], [5.579, 0.095, 21.554], [3.832, 7.74, 23.57], [7.215, 4.006, 19.885], [2.082, 8.065, 21.756], [0.223, 6.59, 19.548], [5.584, 6.594, 23.153], [7.368, 6.571, 19.792], [4.065, 1.909, 16.532], [5.58, 1.341, 23.143], [8.981, 3.892, 17.905], [3.784, 4.58, 19.859], [0.324, 0.047, 23.513], [5.788, 0.271, 19.43], [4.275, -0.005, 16.275], [1.915, 5.382, 19.43], [1.933, 7.925, 13.622], [5.071, 7.216, 18.635], [0.342, 4.095, 19.86], [7.329, 5.298, 23.53], [9.081, 6.595, 23.152], [3.829, 2.487, 23.572], [3.832, 3.932, 22.047], [2.079, 0.092, 21.56], [4.092, 5.198, 15.734], [3.832, 5.297, 23.522], [7.6, 1.337, 19.042], [6.022, 5.633, 15.997], [4.658, 3.543, 11.495], [7.084, 7.933, 18.349], [1.395, 6.238, 11.791], [7.381, 9.406, 19.895], [5.19, 1.888, 18.336], [2.329, 6.091, 16.312], [7.676, 1.598, 12.809], [1.89, 5.413, 14.364], [9.452, 9.588, 17.638], [1.867, 9.494, 17.814], [3.214, 8.088, 15.893], [3.853, 4.509, 13.718], [5.396, 9.532, 11.339], [6.032, 9.524, 15.778], [10.163, 6.387, 13.899], [3.088, 6.871, 10.906], [6.818, 2.365, 14.403]]}, "run_times": ["melt and quench of 2 cells with the learned potential PET-MAD, 64 runs (162 atoms): 2,800 to 8,957 s each on 4 vCPUs (AMD EPYC, Intel Xeon).", "r²SCAN relaxation, 122 runs (162 atoms): 133 to 1,452 s each on 16 vCPUs (AMD EPYC, Intel Xeon).", "HSE06 single point, 2 runs (162 atoms): 422 to 810 s each on 16 vCPUs (AMD EPYC, Intel Xeon)."]}